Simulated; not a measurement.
{"title": "an adsorbed RhF₂ taking F from the terrace, and leaving as RhF₃, on Rh(111) with 1 F on the cell's terrace", "sort": "a metal adatom's uptake of a ligand, and its desorption", "process": "chemical etching, by neutral molecules or atoms in a vacuum, with no ions, light or solvent", "equation": "*RhF₂ + *F → RhF₃(g)", "notation": "A star marks an atom or group that is bound to the metal, and (g) one molecule in the gas. The adatom is written with every ligand that touches it, whether or not that also touches the terrace.", "surface": "Rh(111), with one Rh adatom as *RhF₂, and 1 further F on the terrace in each cell (1.0 per nm²). A learned potential relaxed 240 arrangements, and DFT 3 of the lowest that have just those ligands on the adatom, a further F near it and a whole terrace. The lowest that kept those ligands and the terrace in DFT is used, and another form may be lower.", "series": [{"series": "A metal's adatom takes a ligand from the terrace and desorbs (the element that it takes: F; the atoms of that element that it already has: 2; its other ligands, which are O atoms: 0; the atoms of that element on the cell's terrace: 1)", "what_changes": "the metal and its face", "here": "Rh on Rh(111)"}, {"series": "A metal's adatom takes a ligand from the terrace and desorbs (the metal and its face: Rh on Rh(111); the atoms of that element that it already has: 2; its other ligands, which are O atoms: 0; the atoms of that element on the cell's terrace: 1)", "what_changes": "the element that it takes", "here": "F"}, {"series": "A metal's adatom takes a ligand from the terrace and desorbs (the metal and its face: Rh on Rh(111); the element that it takes: F; its other ligands, which are O atoms: 0; the atoms of that element on the cell's terrace: 1)", "what_changes": "the atoms of that element that it already has", "here": 2}, {"series": "A metal's adatom takes a ligand from the terrace and desorbs (the metal and its face: Rh on Rh(111); the element that it takes: F; the atoms of that element that it already has: 2; its other ligands, which are O atoms: 0)", "what_changes": "the atoms of that element on the cell's terrace", "here": 1}], "method": {"slab": "The slab was cut from the bulk crystal, with 4 atomic layers. The lowest 2 are held at the bulk's places. For this record DFT relaxed all but the 32 held atoms of the slab's 68 (Rh₆₅F₃), in a periodic cell of 10.71 by 10.71 Å at 120° (0.99 nm²) that is 22.5 Å high.", "dft": "Plane-wave PAW DFT, with a cutoff of 570 eV (around which the plane waves fade out), a 3×3 mesh of k-points centred on Γ, Gaussian smearing of 0.2 eV and a dipole correction. Each gas is one molecule in a box, at the same cutoff. Structures were converged on r²SCAN+rVV10's own forces, to 0.03 eV/Å unless a doubt says otherwise, by our optimiser, in which a learned potential only chooses the next point. Each energy is then a single point with a search for lower electronic states, magnetic ones included. That search keeps the metal's magnetic order.", "search": "Paths were searched with the potential PET-MAD (PET-MAD-S 1.6, learned from r²SCAN without spin), with D3(BJ) added. From 2 choices of reacting atoms it relaxed 95 poses with the bonds half made, tried to climb from 5 of them to saddles, and drove the bonds from 10 other starts, and found 12 paths, repeats included. The choices were of these sorts: with F pulled along the terrace; with F pulled off the terrace. 6 of the lowest paths were then tried in DFT. The record gives the lowest, preferring those without side reactions. Each saddle has a negative curvature in DFT, and was followed down on both sides. A lower path, or another reaction altogether, may exist. Beside those counts, a second search from 22 new starts, with another learned potential, offered DFT two further paths. The path that is given came from it. A further search with the first potential set a terrace's F down all around the group, and pulled it in from 5 places where it came to rest. That gave no path, or none that looked clearly better, for DFT to follow. The path leaves out a move of over 1 Å on the terrace. So a learned potential tried 262 hops, turns and uptakes, in search of a whole route, with any minima that the terrace's symmetry or an exchange of like atoms relates taken as one. DFT sized 1 route, by a few steps of relaxation at new minima, and across the proposed modes of new saddles.", "zero_point_terms": "They are harmonic, from the vibrations of 9 atoms at and around the reacting bonds, with all the others held.", "warnings": "The optimiser's points go through the program's interface for dynamics, which can warn of a trajectory's energy whenever the search jumps to an unrelated structure. A real change of electronic state at a given structure shows against its single point, and is then listed as a doubt."}, "known_errors": ["This sort of step hasn't been checked against measurements. In a related check of 14 measured bonds of H, O, Cl and I atoms to metals, r²SCAN+rVV10 overbound by a mean 12% (28% in the four with a halogen), where RPBE erred by 5%.", "In 25 such steps whose site and path were searched again, from other seeds and harder, the barrier moved by a mean 0.09 eV (16%). It fell by 0.1 to 0.2 eV in four, and rose by 0.1 to 0.5 eV in six. ", "Energies are electronic ones, extrapolated to no smearing, with no zero-point, thermal or entropy terms and no spin–orbit coupling. They hold for this slab and coverage, and the slab's size wasn't varied for this case.", "The adatom stands for one that a step edge, an ion or earlier etching has supplied, and the cost of making it isn't included. Real metals often etch through a thicker reacted layer, or as dimers and trimers, which weren't calculated."], "doubts": ["The leaving molecule has an open shell, for which semilocal DFT without spin–orbit coupling is less sure. That bears only on the energies to the gas.", "Some of these results are doubtful; see the notes after them."], "reacting_bonds": {"mechanism_searched": "The adatom binds one more F, which may also stay bound to the terrace. The path ends at the adsorbed RhF₃, if that has a minimum, and the desorption is then given only as an energy.", "bonds_to_form": ["Rh65–F68"], "bonds_free_to_break_or_stay": ["Rh51–F68", "Rh63–F68", "Rh62–F68"]}, "outcome": "One saddle was found on the path. The step's largest rise is from the surface before the step to the products apart. The barrier counts from before a move of 2.8 Å to the path's start, whose own saddle wasn't located. At the path's end the new ligand is on 1 terrace atom.", "values": [{"quantity": "barrier", "definition": "The energy of the saddle less that of the surface before the step. The path itself starts 0.10 eV above the latter, and no saddle between those two was converged.", "eV": {"r²SCAN+rVV10": 0.44, "rev-vdW-DF2": 0.44, "RPBE": 0.41}, "agreement": "The slab's 2 methods with dispersion span 0.00 eV, or 0% of r²SCAN+rVV10's value.", "zero_point_term_to_add_eV": {"r²SCAN+rVV10": -0.02}}, {"quantity": "reverse barrier", "definition": "The energy of the saddle less that of the path's end.", "eV": {"r²SCAN+rVV10": 0.07, "rev-vdW-DF2": -0.04, "RPBE": 0.0}, "zero_point_term_to_add_eV": {"r²SCAN+rVV10": -0.02}}, {"quantity": "largest rise", "definition": "Each method's own largest rise from one state to a later one, between the reactants and the products, among the states that it calculated. In r²SCAN+rVV10 it's from the surface before the step to the products apart.", "eV": {"r²SCAN+rVV10": 4.1, "rev-vdW-DF2": 3.71, "RPBE": 2.31}, "agreement": "The slab's 2 methods with dispersion span 0.39 eV, or 10% of r²SCAN+rVV10's value.", "zero_point_term_to_add_eV": {"r²SCAN+rVV10": -0.02}}, {"quantity": "reaction energy", "definition": "The energy of the products apart less that of the surface before the step. It's negative where the step releases energy. The surface after was relaxed from this path's end, and may not be in its lowest form.", "eV": {"r²SCAN+rVV10": 4.1, "rev-vdW-DF2": 3.71, "RPBE": 2.31}, "agreement": "The slab's 2 methods with dispersion agree on the sign, and span 0.39 eV, or 10% of r²SCAN+rVV10's value. RPBE, without dispersion, has the same sign as r²SCAN+rVV10.", "zero_point_term_to_add_eV": {"r²SCAN+rVV10": -0.02}}, {"quantity": "reaction energy before anything leaves", "definition": "The energy of the path's end less that of the surface before the step. The path's end may not be the adsorbed product's lowest form.", "eV": {"r²SCAN+rVV10": 0.37, "rev-vdW-DF2": 0.48, "RPBE": 0.41}, "zero_point_term_to_add_eV": {"r²SCAN+rVV10": 0.0}}, {"quantity": "desorption energy of what leaves", "definition": "The energy of the products apart less that of the path's end. It includes the surface's relaxation afterwards, and no barrier to it was searched for. The path's end may not be the adsorbed product's lowest form.", "eV": {"r²SCAN+rVV10": 3.73, "rev-vdW-DF2": 3.23, "RPBE": 1.9}, "agreement": "The slab's 2 methods with dispersion agree on the sign, and span 0.50 eV, or 13% of r²SCAN+rVV10's value. RPBE, without dispersion, has the same sign as r²SCAN+rVV10.", "zero_point_term_to_add_eV": {"r²SCAN+rVV10": -0.02}}, {"quantity": "reaction energy to the lowest adsorbed product found", "definition": "The energy of the lowest adsorbed product of a separate search, to which no path was calculated, less that of the surface before the step. In it the adatom is on 3 terrace atoms, and has F at 1.87 Å (clear of the terrace), F at 2.00 Å (on 1 terrace atom) and F at 2.01 Å (on 1 terrace atom).", "eV": {"r²SCAN+rVV10": 0.15, "rev-vdW-DF2": 0.05, "RPBE": -0.12}, "agreement": "The slab's 2 methods with dispersion agree on the sign, and span 0.10 eV, or 67% of r²SCAN+rVV10's value. RPBE, without dispersion, has the opposite sign to r²SCAN+rVV10."}, {"quantity": "desorption energy from the lowest adsorbed product found", "definition": "The energy of the products apart less that of this adsorbed product. No barrier to it was searched for.", "eV": {"r²SCAN+rVV10": 3.95, "rev-vdW-DF2": 3.66, "RPBE": 2.43}, "agreement": "The slab's 2 methods with dispersion agree on the sign, and span 0.29 eV, or 7% of r²SCAN+rVV10's value. RPBE, without dispersion, has the same sign as r²SCAN+rVV10."}], "rate_constants": {"about": "log₁₀ of rates in s⁻¹ over one saddle at one site, by harmonic transition-state theory. Each takes its method's energies, and r²SCAN+rVV10's quantum vibrations of the atoms that the zero-point terms cover, with those under 50 cm⁻¹ raised to that. The spread is that of the methods with dispersion. It isn't the whole error, since tunnelling, other paths, anharmonic motion and the other atoms' entropy are left out. None is given where a barrier is too low for the theory, or from a molecule that the method binds by under 3kT. They haven't been checked against measurements, and aren't rates of growth or etching.", "tables": [{"of": "From the surface before the step over the saddle. The products lie above this saddle, so the whole step can be far slower.", "rates": [{"celsius": 25, "log10_per_second": {"r²SCAN+rVV10": 5.7, "rev-vdW-DF2": 5.8, "RPBE": 6.3}, "spread_in_decades": 0.1}, {"celsius": 250, "log10_per_second": {"r²SCAN+rVV10": 8.9, "rev-vdW-DF2": 8.9, "RPBE": 9.2}, "spread_in_decades": 0.0}, {"celsius": 600, "log10_per_second": {"r²SCAN+rVV10": 10.6, "rev-vdW-DF2": 10.6, "RPBE": 10.8}, "spread_in_decades": 0.0}]}, {"of": "Backwards from the path's end over the saddle.", "rates": [{"celsius": 25, "log10_per_second": {"r²SCAN+rVV10": 11.8, "rev-vdW-DF2": null, "RPBE": null}}]}]}, "notes": ["In rev-vdW-DF2 the atoms' moments differ much from r²SCAN+rVV10's in the surface before the step, the saddle, the path's end and the surface after the step.", "In RPBE the atoms' moments differ much from r²SCAN+rVV10's in the surface before the step, the saddle, the path's end and the surface after the step."], "states": {"about": "All of these are r²SCAN+rVV10's, unless a key names another method. An atom's number is its place in the cell, and a bonded neighbour is any atom within about 1.3 times the sum of the covalent radii, which at a saddle can be a mere contact. Energies count from the surface before the step, with any arriving gas far away. An imaginary wavenumber is from DFT's curvature along a direction that the optimiser's model gave, so its size is a lower limit. Atoms' moments are Hirshfeld's. Where a molecule has no bound empty level, its LUMO is a state of its box. A d band's centre is taken from 10 eV below the Fermi level to 5 eV above. The dipole is the whole cell's, and is positive where its positive end is on top.", "in_order": [{"state": "the surface before the step", "is": "a minimum", "energy_eV": 0.0, "lengths_Å": {"Rh65–F68": 4.35, "Rh51–F68": 2.22, "Rh63–F68": 2.25, "Rh62–F68": 2.22}, "bonded_neighbours_Å": {"Rh51": "F68 2.22, 9 Rh at 2.59 to 2.73", "Rh62": "F68 2.22, 9 Rh at 2.61 to 2.73", "Rh63": "F68 2.25, 9 Rh at 2.60 to 2.73", "Rh65": "F67 1.99, F66 2.00, Rh52 2.47, Rh53 2.47, Rh49 3.11, Rh56 3.12", "F68": "Rh62 2.22, Rh51 2.22, Rh63 2.25"}, "bader_charges_e": {"Rh51": 0.15, "Rh62": 0.13, "Rh63": 0.12, "Rh65": 0.62, "F68": -0.64}, "moments_muB": {"cell": 1.57, "Rh51": -0.26, "Rh62": -0.32, "Rh63": -0.3, "Rh65": -0.21, "F68": -0.02}, "work_function_eV": 5.37, "d_band_centres_from_the_fermi_level_eV": {"Rh51": -2.02, "Rh62": -2.02, "Rh63": -2.02, "Rh65": -1.36}, "cell's_moment_by_method_muB": {"r²SCAN+rVV10": 1.6, "rev-vdW-DF2": 0.0, "RPBE": 0.0}, "dipole_e_Å": -0.08}, {"state": "the path's start", "is": "a minimum", "energy_eV": 0.1, "lengths_Å": {"Rh65–F68": 3.47, "Rh51–F68": 3.89, "Rh63–F68": 2.14, "Rh62–F68": 4.36}, "other_bonds_since_the_reactants": "Rh64–F68 formed"}, {"state": "the saddle", "is": "a saddle", "energy_eV": 0.44, "lengths_Å": {"Rh65–F68": 2.4, "Rh51–F68": 3.15, "Rh63–F68": 2.59, "Rh62–F68": 4.38}, "angles_deg": {"Rh51–F68–Rh65": 99, "Rh63–F68–Rh65": 138, "Rh62–F68–Rh65": 136}, "imaginary_wavenumber_per_cm": 193, "bonded_neighbours_Å": {"Rh51": "9 Rh at 2.63 to 2.71", "Rh62": "9 Rh at 2.65 to 2.68", "Rh63": "9 Rh at 2.64 to 2.72", "Rh65": "F67 2.00, F66 2.01, F68 2.40, Rh53 2.43, Rh52 2.57, Rh49 3.13, Rh56 3.14", "F68": "Rh52 2.08, Rh65 2.40"}, "bader_charges_e": {"Rh51": 0.01, "Rh62": -0.04, "Rh63": 0.06, "Rh65": 0.78, "F68": -0.65}, "moments_muB": {"cell": -0.06, "Rh51": -0.42, "Rh62": -0.44, "Rh63": -0.39, "Rh65": -0.86, "F68": -0.07}, "work_function_eV": 5.43, "dipole_e_Å": -0.11, "other_bonds_since_the_reactants": "Rh52–F68 formed"}, {"state": "the path's end", "is": "a minimum", "energy_eV": 0.37, "lengths_Å": {"Rh65–F68": 2.14, "Rh51–F68": 3.2, "Rh63–F68": 2.99, "Rh62–F68": 4.62}, "bonded_neighbours_Å": {"Rh51": "9 Rh at 2.63 to 2.72", "Rh62": "9 Rh at 2.65 to 2.67", "Rh63": "9 Rh at 2.64 to 2.71", "Rh65": "F67 2.02, F66 2.02, F68 2.14, Rh53 2.44, Rh52 2.64", "F68": "Rh52 2.11, Rh65 2.14"}, "bader_charges_e": {"Rh51": 0.01, "Rh62": -0.04, "Rh63": 0.01, "Rh65": 0.86, "F68": -0.64}, "moments_muB": {"cell": -0.53, "Rh51": -0.43, "Rh62": -0.45, "Rh63": -0.44, "Rh65": -1.13, "F68": -0.12}, "work_function_eV": 5.47, "dipole_e_Å": -0.14, "other_bonds_since_the_reactants": "Rh52–F68 formed"}, {"state": "the surface after the step", "is": "a minimum", "bonded_neighbours_Å": {"Rh51": "9 Rh at 2.66 to 2.68", "Rh62": "9 Rh at 2.66 to 2.68", "Rh63": "9 Rh at 2.66 to 2.68"}, "bader_charges_e": {"Rh51": -0.05, "Rh62": -0.05, "Rh63": -0.05}, "moments_muB": {"cell": 0.5, "Rh51": -0.46, "Rh62": -0.46, "Rh63": -0.46}, "work_function_eV": 5.22, "cell's_moment_by_method_muB": {"r²SCAN+rVV10": 0.5, "rev-vdW-DF2": 0.0, "RPBE": 0.0}, "dipole_e_Å": 0.01}, {"state": "the leaving gas", "is": "a molecule of RhF₃", "lengths_Å": {"Rh65–F68": 1.82}, "bonded_neighbours_Å": {"Rh65": "F66 1.82, F68 1.82, F67 1.85", "F68": "Rh65 1.82"}, "bader_charges_e": {"Rh65": 1.53, "F68": -0.52}, "moments_muB": {"molecule": 2.0, "Rh65": 1.43, "F66": 0.23, "F68": 0.23, "F67": 0.12}, "homo_lumo_gap_eV": {"r²SCAN+rVV10": 1.38}}]}, "structures": {"about": "Positions in Å of the reacting groups and the atoms that hold them, with the vacuum along +z. The minima and saddles are r²SCAN+rVV10's. The slab is periodic in its plane, so two bonded atoms may be printed a cell apart.", "the path's start": "Rh49 -0.03 6.22 12.54; Rh51 2.69 1.53 12.49; Rh52 1.37 3.87 12.49; Rh53 2.69 6.23 12.53; Rh56 4.05 3.86 12.54; Rh62 1.34 -0.77 12.49; Rh63 -0.02 1.54 12.53; Rh64 -1.38 3.84 12.53; Rh65 2.02 5.01 14.57; F66 3.75 4.02 14.63; F67 0.28 5.99 14.61; F68 -0.59 2.75 14.19", "the saddle": "Rh49 -0.04 6.22 12.54; Rh51 2.69 1.51 12.48; Rh52 1.32 3.82 12.52; Rh53 2.70 6.23 12.54; Rh56 4.05 3.85 12.55; Rh62 1.34 -0.79 12.49; Rh63 0.00 1.52 12.51; Rh64 -1.38 3.86 12.49; Rh65 2.06 5.13 14.60; F66 3.77 4.09 14.63; F67 0.31 6.10 14.62; F68 0.77 3.11 14.40", "the path's end": "Rh49 -0.03 6.21 12.55; Rh51 2.68 1.51 12.49; Rh52 1.31 3.81 12.55; Rh53 2.70 6.24 12.51; Rh56 4.05 3.86 12.55; Rh62 1.34 -0.78 12.49; Rh63 -0.01 1.52 12.49; Rh64 -1.37 3.86 12.49; Rh65 2.11 5.22 14.64; F66 3.85 4.19 14.62; F67 0.34 6.18 14.63; F68 1.10 3.33 14.59"}, "notes_on_the_results": {"doubts": ["In r²SCAN+rVV10 this slab is slightly lower with weak magnetic moments, which are probably an artefact of the functional.", "The relaxation of the leaving gas ran out of steps, with a largest force of 0.08 eV/Å."]}, "run_times": ["search for an adatom's site with the learned potential PET-MAD and D3(BJ), 2 runs (68 atoms): 332 to 399 s each on 16 vCPUs (AMD EPYC, Intel Xeon).", "r²SCAN+rVV10 relaxation, with the learned potential PET-MAD choosing the steps, 10 runs (64 to 68 atoms): 117 to 1,310 s each on 16 vCPUs (AMD EPYC, Intel Xeon, Intel Xeon 6975P-C).", "r²SCAN+rVV10 single point, with a search for lower electronic states, 13 runs (64 to 68 atoms): 503 to 2,823 s each on 16 vCPUs (AMD EPYC, Intel Xeon).", "r²SCAN+rVV10 relaxations of a molecule in the DFT code, from several shapes and spins (4 atoms): 2,232 s on 8 vCPUs (Intel Xeon).", "search for the step's paths with the learned potential PET-MAD and D3(BJ) (68 atoms): 2,242 s on 16 vCPUs (AMD EPYC).", "starts for a second search with the learned potential PET-MAD and D3(BJ) (68 atoms): 384 s on 8 vCPUs (AMD EPYC).", "searches for saddles and their ends with a learned potential, and not DFT, 6 runs (68 atoms): 42 to 95 s each on one shared H100.", "single points on a second search's paths with the learned potential PET-MAD and D3(BJ) (68 atoms): 55 s on 4 vCPUs (Intel Xeon).", "r²SCAN+rVV10 search for saddles and their ends in the DFT code, with the learned potential PET-MAD choosing the steps (68 atoms): 11,639 s on 16 vCPUs (AMD EPYC).", "r²SCAN+rVV10 relaxation of a molecule in the DFT code, with the learned potential PET-MAD choosing the steps, 4 runs (4 atoms): 282 to 1,880 s each on 8 vCPUs (Intel Xeon).", "r²SCAN+rVV10 single point of a molecule in the DFT code, with a search for lower electronic states, 2 runs (4 atoms): 112 to 139 s each on 8 vCPUs (Intel Xeon).", "rev-vdW-DF2 single point of a molecule in the DFT code, with a search for lower electronic states (4 atoms): 90 s on 8 vCPUs (Intel Xeon).", "RPBE single point of a molecule in the DFT code, with a search for lower electronic states (4 atoms): 57 s on 8 vCPUs (Intel Xeon).", "rev-vdW-DF2 single point, with a search for lower electronic states, 2 runs (68 atoms): 368 to 743 s each on 16 vCPUs (Intel Xeon).", "RPBE single point, with a search for lower electronic states, 2 runs (68 atoms): 410 to 416 s each on 16 vCPUs (Intel Xeon).", "rev-vdW-DF2 single points on 3 structures in the DFT code, with a search for lower electronic states (68 atoms): 1,622 s on 16 vCPUs (AMD EPYC 9755).", "RPBE single points on 3 structures in the DFT code, with a search for lower electronic states (68 atoms): 1,466 s on 16 vCPUs (Intel Xeon).", "r²SCAN+rVV10 force constants by finite differences in the DFT code, 4 runs (64 to 68 atoms): 3,527 to 9,519 s each on 16 vCPUs (AMD EPYC, Intel Xeon).", "r²SCAN+rVV10 force constants by finite differences in the DFT code (4 atoms): 795 s on 8 vCPUs (Intel Xeon).", "search for paths from an adatom's other sides with the learned potential PET-MAD and D3(BJ) (68 atoms): 1,784 s on 16 vCPUs (AMD EPYC).", "relaxations with a learned potential, and not DFT (68 atoms): 1 s on one shared H100.", "r²SCAN+rVV10 rough relaxation of a proposed saddle across its mode in the DFT code, with the learned potential PET-MAD choosing the steps, 2 runs (68 atoms): 896 to 1,029 s each on 16 vCPUs (AMD EPYC 9755).", "r²SCAN+rVV10 rough relaxation of a proposed minimum in the DFT code, with the learned potential PET-MAD choosing the steps (68 atoms): 995 s on 16 vCPUs (AMD EPYC 9755)."]}